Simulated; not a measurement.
{"formula": "Y3Rh2Ga9", "space_group": "Immm", "property": "orbital make-up of the electronic states", "method": {"name": "r²SCAN, with Löwdin's projections of the states", "program": "our DFT code", "known_error": "In our tests on 61 crystals, our DFT code and VASP agreed within 0.05 eV on a centre and 1 point on a share nine times in ten, but another choice of orbitals often changes a share by 10 to 60% of itself, and typically moves a centre by 0.1 eV, or by 0.3 for an early metal's d and 0.7 for a metal's p."}, "notes": ["Our DFT code projects the states on free atoms' orbitals, made orthogonal by Löwdin's method, and our own script averages over energy, so counts and shares are approximate.", "A shell's centre is the mean energy of the middle 80% of its filled states, over all its element's atoms, and its marks are the means around their 10% and 90% points. Its count includes its share of the bonds, so a formally empty shell has one too.", "Energies are from the Fermi level, and states are counted down to −12 eV, or −17 for Y 4d, Ga 4s and Ga 4p. A shell may have gaps between its marks, so its centre is a mean and needn't be a level. Weight in a distant band can pull a mark far out, and the centre too.", "Densities of states are of both spins, and are converged to about 5%, except beside narrow peaks and in dips. Those at the Fermi level are averaged over about 0.1 eV, so beside a steep edge they take in its tail.", "The rest of the states lies in shells that aren't named, such as most elements' outer s, or in no orbital, as between the atoms. Most metals' empty p shells aren't projected on, so their neighbours' counts and shares take in part of that weight.", "The d shell of Y is wide enough to take in part of the neighbours' states, so its weight in the filled states and at the Fermi level can be too high."], "structure": {"cell": {"a": 4.209, "b": 9.443, "c": 12.404}, "sites": [["Y", "2a", 0, 0, 0], ["Y", "4i", 0, 0, 0.3], ["Rh", "4h", 0, 0.1795, 0.5], ["Ga", "2d", 0.5, 0, 0.5], ["Ga", "8l", 0, 0.2821, 0.1334], ["Ga", "8l", 0, 0.3643, 0.3455]], "relaxed_in": "r²SCAN", "starting_structure": "a calculated one from the Alexandria database"}, "values": {"filled_shells": {"Y 4d": {"electrons_per_atom": 2.1, "centre_eV": -2.78, "lower_mark_eV": -7.6, "upper_mark_eV": -0.6}, "Rh 4d": {"electrons_per_atom": 8.4, "centre_eV": -2.7, "lower_mark_eV": -4.6, "upper_mark_eV": -1.1}, "Ga 4s": {"electrons_per_atom": 1.0, "centre_eV": -7.32, "lower_mark_eV": -10.1, "upper_mark_eV": -3.0}, "Ga 4p": {"electrons_per_atom": 2.2, "centre_eV": -3.65, "lower_mark_eV": -8.2, "upper_mark_eV": -1.0}}, "states_at_the_fermi_level_per_eV_per_atom": 0.31, "mean_states_per_eV_per_atom_in_ranges_from_the_fermi_level": {"−1.5 to 0 eV": 0.43, "−0.3 to 0 eV": 0.27, "0 to 0.3 eV": 0.26, "0 to 1.5 eV": 0.36}, "shares_at_the_fermi_level_percent": {"Ga 4p": 36, "Y 4d": 29, "Rh 4d": 27, "Ga 4s": 4, "the rest": 4}, "states_at_the_fermi_level_per_eV_per_atom_of_its_element": {"Y 4d": 0.43, "Rh 4d": 0.6, "Ga 4s": 0.02, "Ga 4p": 0.18}}, "ground_state": {"method": "r²SCAN", "program": "our DFT code", "energy_above_hull_meV_per_atom": 28, "magnetic_order": "none"}, "notes_on_the_results": {"notes": ["Within 1.5 eV of the Fermi level the density of states, per eV and atom and averaged over about 0.1 eV, is highest (0.71) at the lower end of that range. Within 1.5 eV of the Fermi level it is lowest (0.14) at +0.65 eV."]}, "run_times": {"this_property": ["Our DFT code, r²SCAN single point with density of states (14 atoms, 9×9×9 k-mesh, 17×17×17 k-mesh for the density of states): 1.8 min on 16 vCPUs (AMD EPYC)."]}}